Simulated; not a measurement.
{"formula": "AgCd2GaS4", "space_group": "Pmn2_1", "property": "surface energy and band edges", "of": {"face": "(0 1 0)", "termination": "Cd2S2, with GaS at 1.01 Å beneath it as cut"}, "method": {"name": "r²SCAN on a slab, with HSE06 for the band edges that are marked so", "program": "dft", "known_error": "In our tests on ten faces, ionisation energies were on average 0.4 eV off in HSE06 and 0.8 in r²SCAN, and up to 1.1 and 1.7 too low (MgO), and seven faces' affinities 0.3 and 0.4 eV off on average, and up to 0.9 and 1.2; the surface energy is untested."}, "notes": ["The band edges are the crystal's own, and leave out the face's states in the gap.", "The cut breaks 7.4 Cd–S (2.55 Å) bonds per nm², for the two new faces together.", "The slab is bare and stoichiometric. A learned potential (PET-OMat) chose its cut and starting positions, from which r²SCAN relaxed it, with its middle held. A reconstruction may have been missed.", "The remaining notes are on the crystal's structure and ground state.", "r²SCAN puts Cu's and Ag's filled d levels too high, so such a compound's gap is typically 0.6 to 1.1 eV too narrow, and can close."], "structure": {"cell": {"a": 8.179, "b": 6.925, "c": 6.632}, "sites": [["Ag", "2a", 0, 0.1595, 0], ["Cd", "4b", 0.2471, 0.324, 0.496], ["Ga", "2a", 0, 0.8227, 0.4998], ["S", "2a", 0, 0.1338, 0.6144], ["S", "2a", 0, 0.8198, 0.1556], ["S", "4b", 0.2325, 0.675, 0.6125]], "relaxed_in": "r²SCAN", "starting_structure": "a measured one from the Crystallography Open Database", "slab": {"atoms": 48, "thickness_A": 20.8, "surface_cell": {"a": 6.63, "b": 8.18, "gamma": 90.0}}}, "values": {"surface_energy_J_per_m2": 0.4, "ionisation_energy_eV": 6.19, "electron_affinity_eV": 4.61, "ionisation_energy_hse06_eV": 6.64, "electron_affinity_hse06_eV": 4.42, "gap_at_face_eV": 1.42, "filled_surface_states_above_valence_top_eV": 0.16, "tensile_surface_stress_averaged_over_directions_N_per_m": 0.1, "outer_atoms_move_out_from_slab_middle_A": {"S": 0.16, "Cd": -0.63}}, "ground_state": {"method": "r²SCAN", "program": "dft", "energy_above_hull_meV_per_atom": 0, "magnetic_order": "none"}, "notes_on_the_results": {"notes": ["Another cut of this face gives 0.47 J/m²."]}, "run_times": {"this_property": ["The learned potential PET-OMat, first guess at the structure, which DFT may not use (16 atoms): 6 s on 4 vCPUs (AMD EPYC).", "The learned potential PET-OMat, screening and relaxations of candidate slabs, 3 runs (at most 128 atoms): from 40 s (1 face) to 6.5 min (14 faces) on 16 vCPUs (AMD EPYC), summing to 8.1 min.", "r²SCAN relaxation in a fixed cell, 8 runs (cell with vacuum): from 33 s (32 atoms, 6 k-points, 3 steps) to 4.9 min (48 atoms, 6 k-points, 5 steps) on 16 vCPUs, summing to 19 min.", "r²SCAN single point, 10 runs: from 10 s (16 atoms, 36 k-points) to 74 s (32 atoms, 8 k-points, cell with vacuum) on 4 vCPUs (AMD EPYC), summing to 5.5 min.", "r²SCAN single point, 6 runs (cell with vacuum): from 36 s (32 atoms, 12 k-points) to 1.8 min (48 atoms, 12 k-points) on 16 vCPUs, summing to 7.5 min.", "r²SCAN single point with band energies, 4 runs (48 atoms, cell with vacuum): from 3.5 min (12 k-points, bands at 16 k-points) to 4.2 min (12 k-points, bands at 20 k-points) on 16 vCPUs, summing to 16 min.", "r²SCAN single point with band energies, 2 runs (16 atoms, bands at 1 k-point): 11 s (24 k-points) and 14 s (36 k-points) on 4 vCPUs (AMD EPYC).", "HSE06 single point, 5 runs: from 88 s (16 atoms, 36 k-points) to 12 min (32 atoms, 4 k-points, cell with vacuum) on 16 vCPUs (AMD EPYC), summing to 31 min.", "Together these used 22 vCPU-hours.", "These runs were for 4 cuts of its faces together."]}}